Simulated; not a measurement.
{"formula": "BaAgGa11", "space_group": "C2/m", "property": "plasma frequency and Fermi velocity", "method": {"name": "r²SCAN", "program": "The DFT code and BoltzTraP2 26.3.1", "known_error": "In our tests on 28 metals, its plasma frequencies missed the measured ones by 13% in the median and were mostly too high, most of all in the magnets Fe and FeSn, at 1.7 and 2.6 times the measured."}, "notes": ["BoltzTraP2 interpolated the bands from 13191 irreducible k-points. The sums over the Fermi surface are at 300 K, without spin–orbit coupling. The plasma frequency is Drude's, unscreened. All electrons are taken to have one mean free path λ, which isn't calculated. Correlations that make electrons heavier are left out."], "values": {"plasma_frequency_eV": 5.86, "rms_fermi_velocity_1e5_m_per_s": 8.84, "resistivity_times_mean_free_path_1e-16_ohm_m2": 13.5, "lowest_plasma_frequency_eV": 5.09, "highest_plasma_frequency_eV": 6.4, "resistivity_times_mean_free_path_along_best_axis_1e-16_ohm_m2": 11.4, "resistivity_times_mean_free_path_along_worst_axis_1e-16_ohm_m2": 16.7}, "structure": {"cell": {"a": 5.301, "b": 12.711, "c": 8.118, "beta": 109.39}, "sites": [["Ba", "2a", 0, 0, 0], ["Ag", "2d", 0, 0.5, 0.5], ["Ga", "2c", 0, 0, 0.5], ["Ga", "4e", 0.25, 0.25, 0], ["Ga", "8j", 0.1263, 0.3839, 0.2422], ["Ga", "8j", 0.1864, 0.179, 0.3654]], "relaxed_in": "r²SCAN", "starting_structure": "a calculated one from the Alexandria database"}, "ground_state": {"method": "r²SCAN", "program": "dft", "energy_above_hull_meV_per_atom": 128, "magnetic_order": "none"}, "notes_on_the_results": {"notes": ["The plasma frequency is 6.40 eV at 8° from the normal to the bc plane, 6.02 at 8° from c and 5.09 along b, with a root mean square of 5.86. On their own k-mesh, these sums have 0.33 states per eV and atom at the Fermi level.", "The resistivity times λ is 11.4 × 10⁻¹⁶ Ω m² at 5° from a, 13.5 at 5° from the normal to the ab plane and 16.7 along b, with a harmonic mean of 13.5."]}, "run_times": {"this_property": ["r²SCAN single point with band energies, 19 runs (13 atoms, 192 k-points): from 15 s (bands at 97 k-points) to 3.9 min (bands at 1,885 k-points) on 16 vCPUs, summing to 29 min.", "BoltzTraP2, band interpolation and Boltzmann transport, 4 runs (13 atoms, 7 bands): from 6 s (97 irreducible k-points) to 29 s (1,778 irreducible k-points) on 4 vCPUs (AMD EPYC), summing to 54 s.", "BoltzTraP2, band interpolation and Boltzmann transport, 2 runs (13 atoms, 7 bands): 65 s (4,879 irreducible k-points) and 8.1 min (13,191 irreducible k-points) on 32 vCPUs (Intel Xeon).", "Together these used 13 vCPU-hours."]}}